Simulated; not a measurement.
{"material": "amorphous Si₇₀Ba₃₀ oxide", "family": "silicate glasses and oxynitrides", "design": {"base": "Si", "second": "Ba", "second_percent": 30, "third": null, "third_percent": 0, "fourth": null, "fourth_percent": 0, "nitrogen": 0}, "nominal_atomic_percent": {"Ba": 11.11, "O": 62.96, "Si": 25.93}, "method": "One cell of this glass, which learned potentials quenched from the melt and DFT then relaxed. One cell's values scatter about the glass's. Springs kept the hot anions from pairing. So fast a quench leaves more disorder than a real glass has, and the composition may really crystallise or unmix. VASP then calculated the cells in r²SCAN+rVV10 at one k-point, without spin. A cell counts as relaxed if no force is over 0.15 eV/Å. A learned potential proposes how the ions follow a strain or a field, and directions in which it slides are pinned. That can leave one cell's modulus a fifth too high. The moduli are Voigt's averages, an upper bound. Neighbours are counted within 1.32 times the cation's usual distance to its three nearest anions, and their means are over the cations. The mean bond length averages each kind of bond's median. The formation energy is from the elements' crystals and molecules, whose runs had their own cutoff and k-meshes, with no correction. The electrons' responses are plain r²SCAN's. The spectrum is of independent electrons on a finer mesh, with the empty bands raised by HSE06's shift. Tauc's line is fitted where α is 30,000 to 200,000 per cm, and no gap is given where it ends well below the cells' lowest transitions. The index is at 633 nm, from ε∞ in a finite field, with that spectrum's dispersion.", "check_against_measurements": {"summary": "Against measurements on dense films and bulk glasses of oxides and oxynitrides, this method's mean error, and its root-mean-square error in a change, were: density 1% low and 5% (45 cases); Young's modulus 18% low and 21% (29 cases); index 1% high and 3% (34 cases); dielectric constant κ 3% low and 37% (76 cases); Tauc gap 13% low and 23% (31 cases, and 1 with no value). Over amorphous materials of all sorts, they were 1% high and 2% for 50 bond lengths, and 1% high and 13% for 53 coordination numbers. No formation energy or thermal conductivity was compared.", "properties": {"density": {"bar": "met", "least_change_taken_as_resolved": "12%"}, "Young's modulus": {"bar": "missed, with an error in a change of 21% (23% among films), against a bar of 11% and 64% for predicting no change", "least_change_taken_as_resolved": "26%"}, "refractive index": {"bar": "missed, with an error in a change of 4.1% among films, against a bar of 3.5% and 19% for predicting no change", "least_change_taken_as_resolved": "7%"}, "dielectric constant κ": {"bar": "missed, with an error in a change of 37% (45% among films), against a bar of 15% and 90% for predicting no change", "least_change_taken_as_resolved": "57%"}, "Tauc gap": {"bar": "missed, with an error in a change of 23%, against a bar of 9% and 39% for predicting no change", "least_change_taken_as_resolved": "26%"}, "mean bond length": {"bar": "missed, with an error in a change of 2.7% among films, against a bar of 2% and 22% for predicting no change", "least_change_taken_as_resolved": "4%"}, "mean coordination number": {"bar": "missed, with an error in a change of 13% (15% among films), against a bar of 10% and 69% for predicting no change", "least_change_taken_as_resolved": "17%"}}}, "atoms_in_the_cell": {"Ba": 11, "O": 63, "Si": 26}, "density_g_per_cm3": 3.478, "youngs_modulus_gpa": 54.049, "mean_coordination": 5.027, "mean_bond_length_angstrom": 2.147, "formation_energy_ev_per_atom": -3.119, "static_dielectric_constant": 7.618, "refractive_index": 1.602, "tauc_gap_ev": 6.254, "bulk_modulus_gpa": 39.411, "shear_modulus_gpa": 21.255, "electronic_dielectric_constant": 2.528, "hse06_gap_between_levels_at_gamma_ev": 5.659, "failures": [], "structure_from_the_learned_potential": {"cubic_cell_side_angstrom": 11.598, "positions_angstrom": {"Ba": [[4.371, 11.545, 3.713], [5.129, 0.174, 7.567], [2.203, 4.431, 9.855], [8.177, 9.893, 5.83], [10.728, 11.236, 8.535], [0.223, 4.559, 1.705], [8.14, 1.269, 0.454], [1.274, 1.41, 5.285], [3.516, 2.525, 1.49], [9.37, 4.467, 10.148], [4.952, 7.216, 7.608]], "O": [[10.348, 8.751, 4.283], [3.061, 6.912, 9.271], [8.015, 8.907, 9.852], [5.359, 9.498, 1.866], [11.583, 10.985, 3.606], [8.368, 0.502, 7.337], [5.954, 9.782, 4.441], [9.251, 3.797, 1.179], [5.829, 9.521, 8.501], [2.619, 5.001, 0.906], [2.437, 7.701, 0.797], [11.385, 0.508, 1.274], [9.394, 2.979, 7.764], [1.136, 9.091, 5.134], [9.858, 7.212, 10.071], [0.213, 1.865, 7.446], [6.24, 10.346, 11.067], [7.201, 7.512, 6.076], [6.749, 2.503, 7.618], [5.361, 4.341, 8.916], [2.407, 8.706, 7.484], [0.141, 5.813, 11.112], [9.122, 5.583, 5.973], [8.212, 6.589, 8.31], [10.846, 10.812, 6.007], [8.209, 2.625, 5.508], [0.516, 7.676, 2.562], [6.71, 5.067, 6.84], [4.527, 3.37, 11.093], [5.697, 0.487, 1.392], [11.16, 3.886, 5.918], [2.449, 9.526, 9.941], [1.055, 2.605, 0.168], [9.623, 8.868, 7.824], [4.796, 6.522, 0.968], [7.692, 5.424, 2.741], [3.45, 8.018, 5.253], [3.271, 3.017, 4.321], [3.105, 10.7, 5.858], [11.486, 4.307, 8.582], [7.568, 8.26, 3.036], [5.273, 7.379, 3.524], [9.68, 6.991, 2.358], [6.498, 5.261, 10.981], [6.289, 1.051, 4.765], [2.004, 0.747, 2.74], [10.478, 1.378, 10.611], [7.698, 2.701, 2.966], [9.78, 4.154, 3.718], [0.602, 7.816, 9.24], [1.421, 9.981, 1.673], [2.974, 6.451, 2.994], [5.747, 7.772, 10.447], [5.876, 3.652, 4.429], [11.145, 6.164, 4.423], [3.492, 0.339, 9.309], [4.526, 3.498, 6.646], [3.702, 10.884, 0.18], [7.144, 2.857, 10.427], [11.578, 8.431, 0.095], [1.289, 0.122, 10.763], [7.432, 7.141, 0.77], [4.147, 5.526, 5.122]], "Si": [[6.977, 2.43, 4.442], [10.264, 4.931, 5.069], [8.245, 2.05, 7.049], [0.251, 1.244, 11.435], [6.026, 8.784, 3.229], [8.574, 4.044, 2.596], [2.527, 9.212, 5.949], [11.031, 3.254, 7.499], [3.228, 6.389, 1.361], [8.055, 6.935, 2.243], [10.801, 7.432, 3.455], [5.238, 10.716, 0.714], [5.877, 3.828, 10.434], [3.93, 6.858, 4.217], [5.88, 3.849, 7.487], [6.073, 6.676, 0.003], [2.168, 8.206, 9.042], [11.385, 9.928, 4.833], [11.404, 7.263, 10.548], [8.969, 7.956, 8.918], [1.098, 8.471, 1.256], [7.858, 6.249, 6.727], [2.768, 11.063, 10.404], [0.837, 11.372, 2.272], [6.432, 9.181, 9.934], [4.384, 3.889, 5.04]]}}, "structure_relaxed_by_dft": {"cubic_cell_side_angstrom": 11.576, "positions_angstrom": {"Ba": [[4.33, 11.516, 3.687], [5.117, 0.199, 7.519], [2.195, 4.426, 9.864], [8.154, 9.875, 5.823], [10.705, 11.193, 8.532], [0.231, 4.549, 1.726], [8.177, 1.245, 0.493], [1.262, 1.38, 5.315], [3.512, 2.508, 1.478], [9.346, 4.454, 10.143], [4.93, 7.178, 7.581]], "O": [[10.315, 8.705, 4.319], [3.069, 6.906, 9.269], [8.005, 8.937, 9.761], [5.353, 9.477, 1.857], [11.471, 10.93, 3.549], [8.362, 0.482, 7.35], [5.93, 9.781, 4.435], [9.243, 3.786, 1.181], [5.776, 9.502, 8.449], [2.627, 4.991, 0.897], [2.423, 7.698, 0.778], [11.338, 0.506, 1.239], [9.374, 2.978, 7.753], [1.142, 9.107, 5.095], [9.826, 7.22, 10.057], [0.205, 1.845, 7.473], [6.212, 10.307, 11.027], [7.173, 7.499, 6.056], [6.739, 2.485, 7.595], [5.39, 4.346, 8.911], [2.369, 8.672, 7.462], [0.124, 5.818, 11.13], [9.12, 5.589, 5.953], [8.188, 6.57, 8.29], [10.842, 10.824, 5.992], [8.215, 2.572, 5.491], [0.524, 7.691, 2.572], [6.712, 5.04, 6.811], [4.515, 3.333, 11.057], [5.705, 0.488, 1.393], [11.15, 3.865, 5.92], [2.465, 9.525, 9.914], [1.062, 2.609, 0.168], [9.645, 8.807, 7.76], [4.791, 6.551, 0.948], [7.661, 5.412, 2.729], [3.442, 8.013, 5.237], [3.272, 2.992, 4.318], [3.103, 10.693, 5.87], [11.462, 4.311, 8.582], [7.566, 8.259, 3.032], [5.28, 7.361, 3.524], [9.673, 6.958, 2.371], [6.494, 5.217, 11.006], [6.238, 1.053, 4.771], [1.936, 0.778, 2.769], [10.46, 1.403, 10.557], [7.67, 2.688, 2.959], [9.752, 4.142, 3.723], [0.606, 7.812, 9.256], [1.439, 9.99, 1.672], [2.972, 6.459, 2.976], [5.782, 7.727, 10.38], [5.881, 3.659, 4.448], [11.166, 6.13, 4.412], [3.503, 0.372, 9.298], [4.511, 3.497, 6.65], [3.69, 10.886, 0.191], [7.146, 2.819, 10.413], [11.531, 8.446, 0.114], [1.283, 0.127, 10.732], [7.435, 7.142, 0.762], [4.129, 5.515, 5.115]], "Si": [[6.96, 2.417, 4.44], [10.262, 4.915, 5.066], [8.238, 2.031, 7.046], [0.25, 1.256, 11.392], [6.018, 8.773, 3.227], [8.552, 4.033, 2.595], [2.52, 9.2, 5.939], [11.013, 3.245, 7.505], [3.226, 6.391, 1.343], [8.046, 6.926, 2.241], [10.797, 7.408, 3.464], [5.233, 10.698, 0.706], [5.88, 3.794, 10.424], [3.926, 6.848, 4.206], [5.878, 3.838, 7.478], [6.08, 6.659, 11.569], [2.169, 8.198, 9.034], [11.344, 9.912, 4.817], [11.367, 7.266, 10.554], [8.957, 7.937, 8.873], [1.096, 8.48, 1.259], [7.843, 6.235, 6.7], [2.771, 11.061, 10.382], [0.797, 11.362, 2.264], [6.411, 9.164, 9.874], [4.375, 3.88, 5.04]]}}, "run_times": ["melt and quench on the learned potential PET-MAD-S 1.6 (with VASP's single points, to correct its pressure), 6 runs (100 to 102 atoms): 6,418 to 8,097 s each on 4 vCPUs (AMD EPYC).", "r²SCAN+rVV10 relaxation in VASP, 6 runs (100 to 102 atoms): 406 to 955 s each on 16 vCPUs (AMD EPYC, Intel Xeon).", "r²SCAN response to a field in VASP, 4 runs (100 atoms): 1,540 to 2,280 s each on 16 vCPUs (AMD EPYC).", "r²SCAN+rVV10 force constants in VASP, 4 runs (100 atoms): 793 to 1,012 s each on 16 vCPUs (AMD EPYC).", "r²SCAN+rVV10 elastic constants in VASP, 6 runs (100 to 102 atoms): 1,053 to 1,857 s each on 16 vCPUs (AMD EPYC).", "HSE06 levels in VASP, 4 runs (100 atoms): 206 to 255 s each on 16 vCPUs (AMD EPYC, Intel Xeon).", "r²SCAN optical spectrum in VASP, 4 runs (100 atoms): 782 to 1,418 s each on 16 vCPUs (AMD EPYC)."]}